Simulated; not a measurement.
{"formula": "KBiCu2Cl6", "space_group": "R-3", "property": "band gap", "method": {"name": "HSE06, without phonons or spin–orbit coupling, but for the values that name the coupling", "program": "dft", "known_error": "In our tests on 56 compounds of Tl, Pb or Bi, HSE06 without spin–orbit coupling missed the measured gap by 0.5 eV on average, and was usually too wide."}, "notes": ["HSE06's band edges were sought on its k-mesh, at points where the ground state's bands lie at or near their edges, and where its own levels pointed to a narrower gap. So a place that symmetry doesn't fix is usually taken from those bands, and is only rough.", "The change that spin–orbit coupling makes to the gap is from HSE06 made self-consistent with it.", "In our tests on 16 gaps under 4 eV, HSE06 with the coupling was 0.2 eV narrower than measured on average, and it can be 1 eV narrower in an ionic crystal.", "Coordinates of k are in the reciprocal axes of the conventional cell.", "The remaining notes are on the crystal's structure and ground state.", "r²SCAN binds monovalent Cu in halides too weakly against divalent Cu and the metal, by 0.3 to 0.5 eV for each Cu atom in our tests against measurement. So it makes the real CuCl, CuBr and CuI unstable, and halides with less Cu too stable."], "values": {"band_gap_eV": 3.43, "gap_type": "indirect", "valence_top_at": "near k = (0.33, 0.33, 0)", "conduction_bottom_at": "zone-boundary point k = (0, 0, 1.5)", "least_direct_gap_eV": 3.53, "least_direct_gap_at": "zone-boundary point k = (0, 0, 1.5)", "band_gap_with_spin_orbit_eV": 2.55, "least_direct_gap_with_spin_orbit_eV": 2.61}, "structure": {"cell": {"a": 6.959, "c": 19.63}, "sites": [["K", "3a", 0, 0, 0], ["Bi", "3b", 0, 0, 0.5], ["Cu", "6c", 0, 0, 0.24], ["Cl", "18f", 0.0038, 0.3621, 0.9118]], "relaxed_in": "r²SCAN+rVV10", "starting_structure": "a calculated one from the Alexandria database"}, "ground_state": {"method": "r²SCAN+rVV10", "program": "dft", "energy_above_hull_meV_per_atom": 62, "band_gap_eV": 2.25, "band_gap_with_spin_orbit_eV": 1.47, "magnetic_order": "none"}, "run_times": {"this_property": ["HSE06 single point with band energies, 2 runs (10 atoms): 20 s (16 k-points, bands at 2 k-points) and 38 s (50 k-points, bands at 4 k-points) on 16 vCPUs (Intel Xeon).", "HSE06+SOC single point with band energies (10 atoms, 16 k-points, bands at 2 k-points): 2.2 min on 16 vCPUs (Intel Xeon).", "Together these used 51 vCPU-minutes."]}}